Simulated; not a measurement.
{"formula": "BaFeP", "space_group": "P4/nmm", "property": "electric field gradients and quadrupole couplings", "method": {"name": "r²SCAN+rVV10", "program": "dft", "known_error": "In our tests on 74 crystals, none a known magnet or with a U, 83 quadrupole couplings lay typically 10% from the measured ones, but small ones can be far off, and in four salts with nearly degenerate d orbitals Fe's Mössbauer splittings were mostly 1.6 to 3 times too large."}, "notes": ["The gradients are for atoms at rest. Vzz is the tensor's principal value of largest size. A coupling is the size of eQVzz/h, for the isotope's tabulated quadrupole moment Q (Stone, IAEA, INDC(NDS)-0833, 2021).", "The gradients are those of the magnetic state, whose order, uneven filling of the orbitals or slight distortion can give a site a gradient or an asymmetry that the structure's symmetry forbids. Where it makes a site's atoms differ, the largest is given. An NQR line leaves out the hyperfine field of that order, which would split it.", "The remaining notes are on the crystal's structure and ground state.", "r²SCAN puts the magnetic metals Cr, Fe and Co too low in energy beside many of their compounds, so one that has been made can seem unstable, most of all where that element is among its competing phases.", "In square sheets of Fe in tetrahedra, r²SCAN gives moments that are too large, and often a gap. Real crystals with such sheets are mostly metals, with smaller moments or, as in FeSe and LiFeAs, no magnetic order.", "r²SCAN+rVV10 can give a metal moments that are too large, or that the real one lacks, and can choose the wrong order."], "caution": "Some of these results are doubtful; see the notes after them.", "structure": {"origin_choice": 2, "cell": {"a": 3.913, "c": 10.046}, "sites": [["Ba", "2c", 0.25, 0.25, 0.2893], ["Fe", "2a", 0.75, 0.25, 0], ["P", "2c", 0.25, 0.25, 0.8763]], "relaxed_in": "r²SCAN+rVV10", "starting_structure": "a calculated one from the Alexandria database"}, "values": {"sites": {"Ba": {"Vzz_1e21_V_per_m2": -10.4, "asymmetry": 0.08, "Vzz_axis": "along c", "isotope": "137Ba", "quadrupole_coupling_size_MHz": 59.6, "highest_NQR_line_MHz": 29.8}, "Fe": {"Vzz_1e21_V_per_m2": 0.08, "asymmetry": 0.75}, "P": {"Vzz_1e21_V_per_m2": 0.5, "asymmetry": 0.76}}}, "ground_state": {"method": "r²SCAN+rVV10", "program": "dft", "energy_above_hull_meV_per_atom": 130, "magnetic_order": "antiferromagnetic"}, "notes_on_the_results": {"notes": ["At Fe and P, a coarser mesh of k-points may change the gradient by up to a quarter, or by 0.04 × 10²¹ V/m² where it is small.", "The remaining notes are on the crystal's structure and ground state.", "In its magnetic order, a distortion strains the crystal by up to 1.2%, which is averaged out in the structure that is given."]}, "run_times": {"this_property": ["r²SCAN+rVV10 single point with electric field gradients, 2 runs (12 atoms, spin-polarised): 71 s (294 k-points) and 87 s (630 k-points) on 16 vCPUs (AMD EPYC)."]}}